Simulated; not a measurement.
{"formula": "Hf3Mn8Al", "space_group": "Cm", "property": "magnetic ground state among collinear orders", "method": {"name": "r²SCAN", "program": "dft", "known_error": "On metals of V to Ni other than oxides and halides in our tests, it told rightly whether a magnet has a net moment or is an antiferromagnet in 82 of 96, made strong magnets' net moments 14% too large on average, and gave moments to 13 of 22 that have no magnetic order. Its competing phases and elements may have used any of our builds. Put on one zero, their energies agreed within 0.13 meV per atom in nine of ten, but about one magnetic run in fifty ended in another state."}, "notes": ["The moments are spins alone, and a site's is that within a sphere whose radius is about 0.4 of its atom's shortest bond.", "A label such as Hf1 counts that element's sites, in the structure's order.", "The values with spin–orbit coupling rest on a further run, with no atom moved and the spins started along c. All the others leave it out.", "Moments that are too large can reverse the polarisation's sign, as they do in iron.", "In our tests r²SCAN made most magnetic metals' net moments too large, a few by over half. A weak moment can be several times too large, and even a large one may not be real.", "r²SCAN's large moments on Mn made several metals' volumes over 5% too large in our tests."], "caution": "Some of these results are doubtful; see the notes after them.", "values": {"magnetic_order": "ferrimagnetic", "kind_of_order_is_decided_in_this_method": true, "net_moment_μB_per_formula_unit": 0.15, "magnetisation_T": 0.01, "site_moments_μB": {"Hf1": -0.26, "Hf2": 0.09, "Hf3": 0.25, "Mn2": 3.02, "Mn4": -3.0, "Mn1": 3.11, "Mn5": -3.0, "Mn3": -2.96, "Mn6": 2.95}, "spin_polarisation_at_fermi_level_percent": -9, "with_spin_orbit": {"sizes_of_spin_moments_μB": {"Hf": {"from": 0.09, "to": 0.26}, "Mn": {"from": 2.94, "to": 3.1}}, "net_spin_moment_μB_per_formula_unit": 0.14}, "without_it_on_the_same_k_points": {"sizes_of_spin_moments_μB": {"Hf": {"from": 0.09, "to": 0.26}, "Mn": {"from": 2.94, "to": 3.1}}, "net_spin_moment_μB_per_formula_unit": 0.15}, "list_of_orders": [{"order": "spins opposed in 2/3 of the Mn–Mn pairs at 2.49 Å, 2/3 at 2.54 Å and half at 4.36 Å", "energy_meV_per_magnetic_atom": -173}, {"order": "spins opposed in all of the Mn–Mn pairs at 2.49 Å, 4/7 at 2.54 Å and 1/3 at 4.36 Å", "energy_meV_per_magnetic_atom": -167}, {"order": "spins opposed in all of the Mn–Mn pairs at 2.49 Å, 52% at 2.54 Å and 1/6 at 4.36 Å", "energy_meV_per_magnetic_atom": -166}, {"order": "the ground state's order (spins opposed in 2/3 of the Mn–Mn pairs at 2.49 Å, 4/7 at 2.54 Å and half at 4.36 Å)", "energy_meV_per_magnetic_atom": -163}, {"order": "parallel spins on Mn with Hf opposed", "energy_meV_per_magnetic_atom": 0}]}, "structure": {"cell": {"a": 8.606, "b": 5.183, "c": 8.718, "beta": 108.18}, "sites": [["Hf", "2a", 0, 0, 0], ["Hf", "2a", 0.1228, 0, 0.3744], ["Hf", "2a", 0.5019, 0, 0.5053], ["Mn", "2a", 0.0424, 0, 0.6849], ["Mn", "2a", 0.3127, 0, 0.9334], ["Mn", "2a", 0.5477, 0, 0.1837], ["Mn", "2a", 0.8056, 0, 0.435], ["Mn", "4b", 0.2967, 0.25, 0.6937], ["Mn", "4b", 0.2999, 0.2511, 0.1881], ["Al", "2a", 0.6304, 0, 0.8858]], "relaxed_in": "r²SCAN", "starting_structure": "a calculated one from the Alexandria database"}, "ground_state": {"method": "r²SCAN", "program": "dft", "energy_above_hull_meV_per_atom": 66}, "notes_on_the_results": {"notes": ["By their coarse meshes of k-points, the list's energies can be several meV off.", "The polarisation is averaged over about 0.1 eV, and is negative since it favours the minority spin.", "The crystal's relaxation began in space group R3m with 12 atoms in the primitive cell, and didn't keep that symmetry.", "Another structure of this formula, one built by analogy with a form of Zr₃Mn₈Al, in space group P3m1, lies 30 meV per atom below the crystal.", "Spins are opposed in all of the Mn2–Mn5 pairs at 2.43 Å and in all of the Mn2–Mn3 pairs at 2.47 Å.", "This is the lowest state found from 78 collinear starts. The list's distances and energies, per Mn, are from rougher runs with fewer k-points, on one structure close to the final one. With the two compared states relaxed and with the full k-points, this state lies 160 meV per Mn below the state whose large Mn spins are parallel. The order that is lowest in the list has no final run to set against this one, so the pattern of the opposed spins is in doubt. The list leaves out further states, from −161 up.", "By our own fit to the orders' energies, the couplings compete. So a non-collinear order, which this search leaves out, may be lower."]}}